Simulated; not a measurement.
{"formula": "Nb2CAs", "space_group": "P6_3/mmc", "property": "the elastic constants, and the bulk, shear and Young's moduli", "method": {"name": "small strains, starting from the crystal as relaxed in AM05", "program": "VASP 6.6.1", "run_in": "AM05", "as_run": ["VASP strained the relaxed crystal, in AM05."], "in_general": "The cell is strained slightly along each independent direction, its atoms are relaxed, and the elastic constants are read from the stresses, in the ground state's own method and magnetic order. The moduli are Hill's means for a dense polycrystal at 0 K. They say how a perfect crystal gives at first, and nothing of when it yields or breaks. Our DFT code, VASP or ABINIT gives the forces and stresses, and our own scripts fit the constants to them. Outside our DFT code they also relax the atoms, and they correct VASP's stress for its cutoff."}, "notes": ["VASP strained the relaxed crystal, in AM05."], "values": {"bulk_modulus_in_GPa": 224, "shear_modulus_in_GPa": 129, "Young's_modulus_in_GPa": 324}, "structure": {"cell": {"a": 3.29, "c": 11.91}, "sites": [["Nb", "4f", "1/3", "2/3", 0.5944], ["C", "2a", 0, 0, 0], ["As", "2c", "1/3", "2/3", 0.25]], "relaxed_in": "AM05", "starting_structure": "a calculated one from the Materials Project"}, "notes_on_the_results": {"notes": ["Elastic constants in GPa (atoms relaxed under strains of about 2%, x along a and y in the plane of a and b): C₁₁ = 355, C₁₂ = 116, C₁₃ = 183, C₃₃ = 356, C₄₄ = 183.", "A polycrystal, by Hill's mean: bulk modulus 224 GPa, shear modulus 129 GPa, Young's modulus 324 GPa, Poisson's ratio 0.26."]}, "run_times": {"this_calculation": ["The learned potential PET-OMat, finite-difference Hessian to precondition DFT's relaxation, 4 runs (8 atoms): 10 to 11 s each on 4 vCPUs (AMD EPYC), summing to 42 s.", "VASP, AM05 relaxation in a fixed cell for the elastic constants, 4 runs (8 atoms, 2,646 k-points): from 4.3 min (3 steps) to 40 min (4 steps) on 16 vCPUs, summing to 78 min.", "Together these used 21 vCPU-hours."]}}